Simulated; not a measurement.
{"formula": "Sr3Ag4Sb4", "space_group": "Immm", "property": "Bader charges", "method": {"name": "r²SCAN+rVV10, with Bader's analysis of the density", "program": "our DFT code", "known_error": "In our tests on over 100 crystals, our DFT code's and VASP's mean charges of an element differed by 0.01 e in the median, and by about 0.3 e at most, in perchlorates, where our DFT code's match a calculation with all the electrons."}, "notes": ["Sites are numbered by element in the order of the structure's list, and are given only where an element's atoms differ by 0.05 e or more.", "A Bader charge is not an oxidation state: in a salt it's usually smaller, and in an alloy it also counts how the atoms share the space.", "Our own script averages the atoms' charges, and gives any maximum of the density on a bond between two like atoms of a non-metal or metalloid to those atoms.", "Electrons between the atoms, as in an electride, count as an atom's unless the density has a maximum there.", "The values leave out spin–orbit coupling."], "structure": {"cell": {"a": 4.844, "b": 7.464, "c": 15.777}, "sites": [["Sr", "2a", 0, 0, 0], ["Sr", "4j", 0.5, 0, 0.369], ["Ag", "8l", 0, 0.3086, 0.3303], ["Sb", "4h", 0, 0.1941, 0.5], ["Sb", "4i", 0, 0, 0.2171]], "relaxed_in": "r²SCAN+rVV10", "starting_structure": "a calculated one, made by putting other elements into a structure from the Materials Project or the Crystallography Open Database and relaxing it with the learned potential PET-OMat"}, "values": {"mean_charges_e": {"Sr": 1.4, "Ag": -0.21, "Sb": -0.84}, "charges_of_unlike_sites_e": {"Sb1": -0.98, "Sb2": -0.69}, "mean_basin_volumes_Å3": {"Sr": 19.8, "Ag": 22.3, "Sb": 34.2}}, "ground_state": {"method": "r²SCAN+rVV10", "program": "our DFT code", "energy_above_hull_meV_per_atom": 7, "magnetic_order": "none"}, "run_times": {"this_property": ["Our DFT code, r²SCAN+rVV10 single point with Bader charges (11 atoms, 320 k-points): 17 s on 16 vCPUs (AMD EPYC)."]}}